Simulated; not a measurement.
{"formula": "Rb2ZrBr4F2", "space_group": "C2/m", "property": "orbital make-up of the electronic states", "method": {"name": "r²SCAN+rVV10, with Löwdin's projections of the states", "program": "our DFT code", "known_error": "In our tests on 61 crystals, our DFT code and VASP agreed within 0.05 eV on a centre and 1 point on a share nine times in ten, but another choice of orbitals often changes a share by 10 to 60% of itself, and typically moves a centre by 0.1 eV, or by 0.3 for an early metal's d and 0.7 for a metal's p."}, "notes": ["Our DFT code projects the states on free atoms' orbitals, made orthogonal by Löwdin's method, and our own script averages over energy, so counts and shares are approximate.", "A shell's centre is the mean energy of the middle 80% of its filled states, over all its element's atoms, and its marks are the means around their 10% and 90% points. Its count includes its share of the bonds, so a formally empty shell has one too.", "What a shell has below the lowest energy that is counted, as in the 2s bands of N, O and F, is left out, so its count can be short.", "Energies are from the valence-band top, and states are counted down to −12 eV, or −17 for Rb 4p. A shell may have gaps between its marks, so its centre is a mean and needn't be a level. Weight in a distant band can pull a mark far out, and the centre too.", "The shares of the highest filled and the lowest empty state are means over any states that are degenerate with them. Those within 0.3 eV can differ, since a flatter band nearby can outweigh that state.", "The rest of the states lies in shells that aren't named, such as most elements' outer s, or in no orbital, as between the atoms. Most metals' empty p shells aren't projected on, so their neighbours' counts and shares take in part of that weight.", "These states are calculated without spin–orbit coupling, which would split Br 4p and Rb 4p.", "The remaining notes are on the crystal's structure and ground state.", "The gap of a halide in r²SCAN+rVV10 is typically 25 to 35% too narrow, by our tests."], "values": {"filled_shells": {"Rb 4p": {"electrons_per_atom": 6.0, "centre_eV": -9.11, "lower_mark_eV": -9.2, "upper_mark_eV": -9.1}, "Zr 4d": {"electrons_per_atom": 1.9, "centre_eV": -3.04, "lower_mark_eV": -4.6, "upper_mark_eV": -1.5}, "Br 4p": {"electrons_per_atom": 5.5, "centre_eV": -1.33, "lower_mark_eV": -2.6, "upper_mark_eV": -0.5}, "F 2p": {"electrons_per_atom": 5.6, "centre_eV": -3.77, "lower_mark_eV": -4.8, "upper_mark_eV": -3.0}}, "shares_within_0.3_eV_of_the_valence_band_top_percent": {"Br 4p": 99, "the rest": 1}, "shares_within_0.3_eV_of_the_conduction_band_bottom_percent": {"Zr 4d": 80, "Br 4p": 15, "the rest": 5}, "shares_of_the_highest_filled_state_percent": {"Br 4p": 100}, "shares_of_the_lowest_empty_state_percent": {"Zr 4d": 83, "Br 4p": 10, "the rest": 7}}, "structure": {"cell": {"a": 9.557, "b": 10.389, "c": 6.994, "beta": 130.44}, "sites": [["Rb", "4g", 0, 0.2058, 0], ["Zr", "2c", 0, 0, 0.5], ["Br", "4h", 0, 0.2555, 0.5], ["Br", "4i", 0.2977, 0, 0.9809], ["F", "4i", 0.1387, 0, 0.3793]], "relaxed_in": "r²SCAN+rVV10", "starting_structure": "a calculated one, made by putting other elements into a structure from the Materials Project or the Crystallography Open Database and relaxing it with the learned potential PET-OMat"}, "ground_state": {"method": "r²SCAN+rVV10", "program": "our DFT code", "energy_above_hull_meV_per_atom": 45, "magnetic_order": "none"}, "notes_on_the_results": {"notes": ["The highest energy at which Rb 4p holds most of the states is −9.00 eV, and the next band begins 4.05 eV above that."]}, "run_times": {"this_property": ["Our DFT code, r²SCAN+rVV10 single point with density of states (9 atoms, 5×5×5 k-mesh, 1,100-point k-mesh for the density of states): 23 s on 16 vCPUs (Intel Xeon)."]}}